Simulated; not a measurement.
{"title": "The resistivity that dilute Cl adds to W", "method": "Plane-wave PAW DFT in our DFT code, at 570 eV with a Fermi–Dirac smearing of 0.1 eV. In a small cell of 64 sites, r²SCAN relaxed each defect from one or more shaken starts with no symmetry, and the lowest end was searched for lower electronic and magnetic states in each functional but LAK, which is run without spin, and only where r²SCAN finds no moment. A moment that gains under 0.01 eV is dropped. That form, and up to two within 0.2 eV of it, were then relaxed with their symmetry held in a large cell of 216 sites at the crystal's own lattice, which chose between them. The resistivity is that of a lone defect in the infinite metal, to all orders in the large cell's self-consistent potential (on 3×3×3 k-points), and is averaged over its equivalent sites and orientations. One at.% is one defect for each 100 of the crystal's atoms. PBEsol, RPBE and LAK take the same structure, scaled to their own volume of the crystal. It's the cold, dilute limit, with no phonons, clusters or Kondo effect, and with no spin–orbit coupling unless that is named.", "our tests": "In our r²SCAN tests on about ten symmetric defects in six good metals, a denser mesh or a smearing of 0.04 eV changed the resistivity by at most 2%, and a cell of half the size by at most 4% (or 5% for one very weak scatterer). On 28 impurities' places, about twice as many fresh starts of the same kinds found nothing lower by more than about 0.01 eV, but other kinds of start often did. The functionals' spread is no bound on the error. Every guest between the sites also had a separate search, which began with it in a host atom's place. That found a lower form for about one in twelve, all in compounds, and their records give that form or tell of it. About half of all the guests between the sites also had a wider search in VASP, which led to a form lower than ours for about 4% of them, so some of the rest probably have one too. Where H, B, C, N, O, F, P, S, Cl or Ar stands for a host atom, it was also searched from farther off that site. That found a lower form or pair at about one site in five, as their records say. Other guests had that search only in a few roomy hosts. About 600 of the searched sites also had a wider search in VASP, which led to a still lower form or pair at about 4% of them, so some of the rest probably have one too.", "lab check": "This method passed its lab check on elemental metals. The main method differed from the measured residual resistivities of 67 solutes and vacancies, in 12 elemental metals, by 30% on average, where our limit for passing is 35%. The 6 vacancies were off by a factor of 1.6 on average (5 too high), and the 12 solutes in cobalt by a factor of 1.6 on average (11 too low). The worst was a magnetic solute, too low by a factor of 4.9 in r²SCAN, but within a quarter in three other functionals. The main method differed from 6 less certain values, among them Ru's only two, by a factor of 2.3 on average. We found no measurement for Rh, Ir or a compound.", "host": {"formula": "W", "structure": "bcc", "space group": "Im-3m (229)", "a, b and c in r²SCAN, Å": [3.169, 3.169, 3.169]}, "defects": [{"defect": "Cl between the sites", "the added resistivity in the dilute limit, in µΩ·cm per at.%, as a mean over directions": {"r²SCAN": 16.1, "PBEsol": 15.2, "RPBE": 16.2, "LAK": 18.8}, "the methods' range, as % of their mean": 22, "that resistivity from the small cell, in r²SCAN": {"relaxed": 15.5, "relaxed, with spin–orbit coupling": 18.8}, "the relaxed defect, in r²SCAN": {"nearest atoms' distances from it, Å (and those of their sites in the perfect crystal)": ["4 W at 2.15 (1.77)"], "largest move of a host atom, Å": 0.38, "swelling of the crystal at a fixed number of sites, Å³, from the stress": 20.2, "Bader charge, e": -1.09}, "search": {"starts": 3, "of which ended in this form": 2, "next lowest ends, in r²SCAN": [{"eV higher, in the small cell": 0.28, "nearest atoms": {"W": 6}, "shortest distance, Å": 2.11}]}, "doubts": ["Some of these results are doubtful; see the notes after them."], "notes_on_the_results": {"doubts": ["Its r²SCAN energy of formation is about 0.4 eV lower than in the small cell, and so may not have converged.", "Spin–orbit coupling, which these values lack, raises the small cell's by 21%."]}}, {"defect": "Cl on the W site", "the added resistivity in the dilute limit, in µΩ·cm per at.%, as a mean over directions": {"r²SCAN": 11.1, "PBEsol": 9.82, "RPBE": 10.7, "LAK": 12.8}, "the methods' range, as % of their mean": 27, "that resistivity from the small cell, in r²SCAN": {"relaxed": 11.1, "with the host's atoms left on their sites": 11.1, "relaxed, with spin–orbit coupling": 15.2}, "the relaxed defect, in r²SCAN": {"nearest atoms' distances from it, Å (and those of their sites in the perfect crystal)": ["4 W at 2.47 (2.47)", "1 W at 2.70 (2.62)"], "largest move of a host atom, Å": 0.08, "distance from the site's middle, Å": 0.55, "swelling of the crystal at a fixed number of sites, Å³, from the stress": 0.8, "Bader charge, e": -0.79}, "search": {"starts": 2, "of which ended in this form": 2}, "doubts": ["Some of these results are doubtful; see the notes after them."], "notes_on_the_results": {"doubts": ["Spin–orbit coupling, which these values lack, raises the small cell's by 37%."]}}], "where it sits": {"about": "Each place's energy over the lowest one's, in eV, with any host atom that it replaces returned to the crystal. Vibrations are left out, and this doesn't say how much dissolves.", "between the sites": {"r²SCAN": 3.75, "PBEsol": 3.82, "RPBE": 3.68}, "on the W site": {"r²SCAN": 0.0, "PBEsol": 0.0, "RPBE": 0.0}}, "series": ["The resistivity of Cl between the sites in conductors for wiring", "The resistivity of foreign atoms between the sites of W", "The resistivity of Cl in place of an atom in conductors for wiring", "The resistivity of foreign atoms on the W site of W"], "structures, in r²SCAN": {"crystal": {"primitive vectors, Å": [[-1.5845, 1.5845, 1.5845], [1.5845, -1.5845, 1.5845], [1.5845, 1.5845, -1.5845]], "atoms, Å": ["W 0 0 0"], "supercell, in primitive vectors": [[6, 0, 0], [0, 6, 0], [0, 0, 6]]}, "Cl between the sites": {"place in the crystal, Å": [1.584, 0.792, 0.0], "nearest atoms, from there": ["Cl 0 0 0", "W -1.944 -0.929 0", "W 0 0.929 -1.944", "W 1.944 -0.929 0", "W 0 0.929 1.944", "W 0 -2.387 1.606", "W -1.606 2.387 0", "W 1.606 2.387 0", "W 0 -2.387 -1.606", "W 3.203 0.806 -1.618", "W -3.203 0.806 -1.618", "W -3.203 0.806 1.618", "W -1.618 -0.806 3.203", "W 1.618 -0.806 3.203", "W 3.203 0.806 1.618", "W 1.618 -0.806 -3.203", "W -1.618 -0.806 -3.203", "W 0 3.972 -1.592", "W 0 3.972 1.592", "W -1.592 -3.972 0", "W 1.592 -3.972 0"]}, "Cl on the W site": {"place in the crystal, Å": [0.0, 0.0, 0.0], "nearest atoms, from there": ["Cl 0 0.549 0", "W 1.591 1.573 -1.591", "W -1.591 1.573 -1.591", "W -1.591 1.573 1.591", "W 1.591 1.573 1.591", "W -1.598 -1.585 1.598", "W 1.598 -1.585 1.598", "W 1.598 -1.585 -1.598", "W -1.598 -1.585 -1.598", "W 0 -3.142 0", "W 3.208 -0.03 0", "W -3.208 -0.03 0", "W 0 -0.03 3.208", "W 0 -0.03 -3.208", "W 0 3.249 0", "W 0 3.163 -3.17", "W 3.17 3.163 0", "W -3.17 3.163 0", "W 0 3.163 3.17", "W 0 -3.169 3.167", "W -3.168 -0.001 3.168", "W 3.168 -0.001 3.168", "W 0 -3.169 -3.167", "W 3.168 -0.001 -3.168", "W 3.167 -3.169 0", "W -3.168 -0.001 -3.168", "W -3.167 -3.169 0"]}}, "run_times": ["r²SCAN relaxation of the perfect crystal in our DFT code (1 atoms): 5 s on 8 vCPUs (AMD EPYC).", "r²SCAN relaxations from several starts, without symmetry, in our DFT code, 2 runs (64 to 65 atoms): 1,284 to 2,122 s each on 16 vCPUs (AMD EPYC).", "r²SCAN search for lower electronic states in our DFT code, 2 runs (64 to 65 atoms): 664 to 1,472 s each on 16 vCPUs (AMD EPYC, Intel Xeon).", "PBEsol stresses of the perfect crystal, for its volume, in our DFT code (1 atoms): 7 s on 8 vCPUs (AMD EPYC).", "PBEsol search for lower electronic states in our DFT code, 2 runs (64 to 65 atoms): 250 to 625 s each on 16 vCPUs (AMD EPYC).", "RPBE stresses of the perfect crystal, for its volume, in our DFT code (1 atoms): 7 s on 8 vCPUs (AMD EPYC).", "RPBE search for lower electronic states in our DFT code, 2 runs (64 to 65 atoms): 263 to 367 s each on 16 vCPUs (AMD EPYC, Intel Xeon).", "r²SCAN relaxation in our DFT code, 2 runs (216 to 217 atoms): 515 to 771 s each on 16 vCPUs (AMD EPYC).", "r²SCAN residual resistivity in our DFT code, in which at least one calculation stopped for want of memory, 2 runs: 557 to 568 s each on 16 vCPUs (AMD EPYC).", "r²SCAN residual resistivity in our DFT code, 2 runs (216 to 217 atoms): 25 to 33 s each on one H200.", "PBEsol residual resistivity in our DFT code, in which at least one calculation stopped for want of memory: 428 s on 16 vCPUs (AMD EPYC).", "PBEsol residual resistivity in our DFT code (217 atoms): 28 s on one H200.", "RPBE residual resistivity in our DFT code, in which at least one calculation stopped for want of memory, 2 runs: 361 to 406 s each on 16 vCPUs (AMD EPYC).", "RPBE residual resistivity in our DFT code, 2 runs (216 to 217 atoms): 21 to 24 s each on one H200.", "LAK stresses of the perfect crystal, for its volume, in our DFT code (1 atoms): 7 s on 8 vCPUs (AMD EPYC).", "LAK residual resistivity in our DFT code, in which at least one calculation stopped for want of memory, 2 runs: 389 to 402 s each on 16 vCPUs (AMD EPYC).", "LAK residual resistivity in our DFT code, 2 runs (216 to 217 atoms): 27 to 31 s each on one H200.", "r²SCAN residual resistivity in our DFT code, 3 runs (64 to 65 atoms): 92 to 117 s each on 16 vCPUs (AMD EPYC).", "r²SCAN+SOC residual resistivity in our DFT code, 2 runs (64 to 65 atoms): 574 to 813 s each on 16 vCPUs (AMD EPYC).", "r²SCAN single point on the perfect supercell in our DFT code, 2 runs (64 to 216 atoms): 17 to 71 s each on 16 vCPUs (AMD EPYC).", "PBEsol single point on the perfect supercell in our DFT code (216 atoms): 71 s on 16 vCPUs (AMD EPYC).", "RPBE single point on the perfect supercell in our DFT code (216 atoms): 62 s on 16 vCPUs (AMD EPYC).", "r²SCAN stresses of the perfect crystal, for its volume, in our DFT code (1 atoms): 6 s on 8 vCPUs (AMD EPYC).", "PBEsol residual resistivity in our DFT code (216 atoms): 485 s on 16 vCPUs (AMD EPYC)."]}